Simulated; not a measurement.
{"formula": "C4H20B20Te4", "space_group": "P-1", "property": "band gap under pressure", "method": {"name": "r²SCAN+rVV10, from cells of slightly less and more volume with the shape and atoms relaxed, at 0 K", "program": "dft", "known_error": "In our tests of r²SCAN on nine mostly stiff crystals without moments, the gap's dE/d ln V was on average 1.0 eV from the measured one and its dE/dP 7 meV per GPa, though a soft crystal's error per GPa can be many times that."}, "notes": ["Its molecules, chains or layers are only weakly bound to one another, so the modulus, and any slope per GPa, is rough.", "The slopes leave out spin–orbit coupling, which can change them.", "The remaining notes are on the crystal's structure and ground state.", "In a crystal of molecules, the gap in r²SCAN+rVV10 was typically 35 to 45% narrower than by G₀W₀ in our tests."], "values": {"gap_slope_with_pressure_meV_per_GPa": -98.9, "gap_slope_with_log_volume_eV": 1.1, "least_direct_gap_slope_with_log_volume_eV": 1.11, "hydrostatic_bulk_modulus_GPa": 11.1}, "structure": {"cell": {"a": 6.688, "b": 8.497, "c": 9.729, "alpha": 83.2, "beta": 79.59, "gamma": 82.36}, "sites": [["C", "2i", 0.1629, 0.3986, 0.2529], ["C", "2i", 0.2619, 0.2738, 0.3782], ["H", "2i", 0.0477, 0.991, 0.7702], ["H", "2i", 0.1011, 0.6369, 0.8852], ["H", "2i", 0.1199, 0.7165, 0.5764], ["H", "2i", 0.1877, 0.0026, 0.4769], ["H", "2i", 0.2328, 0.1234, 0.9609], ["H", "2i", 0.31, 0.4669, 0.0038], ["H", "2i", 0.3607, 0.8168, 0.9544], ["H", "2i", 0.4153, 0.8973, 0.1896], ["H", "2i", 0.4037, 0.8934, 0.6328], ["H", "2i", 0.5241, 0.4475, 0.2495], ["B", "2i", 0.0288, 0.2504, 0.3416], ["B", "2i", 0.0457, 0.2962, 0.1568], ["B", "2i", 0.0796, 0.0951, 0.2283], ["B", "2i", 0.215, 0.0845, 0.3698], ["B", "2i", 0.243, 0.1616, 0.0726], ["B", "2i", 0.2903, 0.3575, 0.0905], ["B", "2i", 0.3474, 0.0317, 0.2041], ["B", "2i", 0.4219, 0.349, 0.235], ["B", "2i", 0.4594, 0.1461, 0.304], ["B", "2i", 0.4783, 0.1962, 0.1206], ["Te", "2i", 0.0723, 0.6515, 0.2691], ["Te", "2i", 0.3028, 0.344, 0.5777]], "relaxed_in": "r²SCAN+rVV10", "starting_structure": "a calculated one from the Materials Project"}, "ground_state": {"method": "r²SCAN+rVV10", "program": "dft", "energy_above_hull_meV_per_atom": 97, "band_gap_eV": 2.46, "band_gap_with_spin_orbit_eV": 2.45, "magnetic_order": "none"}, "notes_on_the_results": {"notes": ["With 2% less and more volume (steps of 0.02 in ln V), and the shape and atoms relaxed, the pressure changes by +0.24 and −0.20 GPa, which is a bulk modulus of 11.1 GPa. Each 1% of volume changes a by 0.48%, b by 0.19% and c by 0.37%, and the angles too.", "The r²SCAN+rVV10 gap changes by −22 meV when squeezed and by +22 meV when stretched, so dE/d ln V is 1.10 eV and dE/dP is −98.9 meV per GPa.", "The least direct gap changes by −22 meV when squeezed and by +22 meV when stretched, so its dE/d ln V is 1.11 eV and its dE/dP is −99.9 meV per GPa."]}, "run_times": {"this_property": ["r²SCAN+rVV10 relaxation in a fixed cell, 11 runs (48 atoms, 84 k-points): from 17 s (1 step) to 81 s (6 steps) on 16 vCPUs, summing to 9.2 min.", "r²SCAN+rVV10 single point with band energies, 3 runs (48 atoms, bands at 40 k-points): from 13 s (18 k-points) to 18 s (24 k-points) on 16 vCPUs (Intel Xeon), summing to 47 s.", "Together these used 2.7 vCPU-hours."]}}